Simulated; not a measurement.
{"formula": "Nb4Ru", "space_group": "C2/m", "property": "electric field gradients and quadrupole couplings", "method": {"name": "r²SCAN", "program": "dft", "known_error": "In our tests on 74 crystals, 83 quadrupole couplings of various elements lay typically 10% from the measured ones, and within 25% four times in five, though small ones can be far off."}, "notes": ["The gradients are for atoms at rest. Vzz is the tensor's principal value of largest size. A coupling is the size of eQVzz/h, for the isotope's tabulated quadrupole moment Q (Stone, IAEA, INDC(NDS)-0833, 2021). A site's number counts its element's sites in the structure's order."], "caution": "Some of these results are doubtful; see the notes after them.", "structure": {"cell": {"a": 13.124, "b": 4.491, "c": 2.915, "beta": 98.06}, "sites": [["Nb", "4i", 0.199, 0, 0.8076], ["Nb", "4i", 0.4038, 0, 0.6024], ["Ru", "2a", 0, 0, 0]], "relaxed_in": "r²SCAN", "starting_structure": "a calculated one from the Alexandria database"}, "values": {"sites": {"Nb1": {"Vzz_1e21_V_per_m2": -3.91, "asymmetry": 0.7, "Vzz_axis": "at 28° to its shortest bond (to Ru)", "isotope": "93Nb", "quadrupole_coupling_size_MHz": 30.3, "highest_NQR_line_MHz": 4.84}, "Nb2": {"Vzz_1e21_V_per_m2": -3.52, "asymmetry": 0.72, "Vzz_axis": "at 73° to its shortest bond (to Nb)", "isotope": "93Nb", "quadrupole_coupling_size_MHz": 27.3, "highest_NQR_line_MHz": 4.35}, "Ru": {"Vzz_1e21_V_per_m2": -1.34, "asymmetry": 0.6, "isotope": "101Ru", "quadrupole_coupling_size_MHz": 14.9, "highest_NQR_line_MHz": 4.2}}}, "ground_state": {"method": "r²SCAN", "program": "dft", "energy_above_hull_meV_per_atom": 59, "magnetic_order": "none"}, "notes_on_the_results": {"notes": ["By Löwdin's projections, Nb1's d orbitals hold 4.34 electrons, and dxy + dx²−y² − (dxz + dyz)/2 − dz² is +0.11, with z along the axis of Vzz; Nb2's d orbitals hold 4.30 electrons, and dxy + dx²−y² − (dxz + dyz)/2 − dz² is +0.01, with z along the axis of Vzz. These counts move charge from anions to cations, so they compare only between sites with like neighbours, and to about 0.03 electron. A positive imbalance makes Vzz more positive, but uneven p orbitals, which aren't counted, often outweigh it.", "At Ru, a coarser mesh of k-points may change the gradient by up to a quarter, or by 0.04 × 10²¹ V/m² where it is small."]}, "run_times": {"this_property": ["r²SCAN single point with electric field gradients, 2 runs (5 atoms): 12 s (2,304 k-points) and 32 s (4,600 k-points) on 16 vCPUs (Intel Xeon).", "r²SCAN single point (5 atoms, 1,008 k-points): 43 s on 4 vCPUs (Intel Xeon).", "Together these used 15 vCPU-minutes."]}}